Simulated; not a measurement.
{"formula": "Rb2TlVSe4", "space_group": "I-42m", "property": "refractive index and optical absorption", "method": {"name": "r²SCAN+rVV10 by independent particles, moved to HSE06's gap, without excitons, local fields, phonons or spin–orbit coupling", "program": "dft", "known_error": "In our tests on 54 crystals with direct gaps over 1.2 eV, it missed the refractive index measured below the gap by 3% on average, while Abbe numbers were about a quarter too high, and absorption near the edge was often only half the measured."}, "notes": ["If p, d or f levels of Tl form a band edge, spin–orbit coupling mixes them, which can brighten a weak or forbidden transition, though not one that parity forbids, and can shrink the spread between polarisations.", "The onsets share the error of HSE06's gap. We have no test on such crystals, and in our tests on other compounds of early transition metals HSE06 was usually wider than the measured gap, mostly an edge of absorption, by 0.4 to 1.0 eV.", "Coordinates of k are in the reciprocal axes of the conventional cell.", "The remaining notes are on the crystal's structure and ground state.", "The gap in r²SCAN+rVV10 is typically 20 to 30% too narrow, by our tests."], "structure": {"cell": {"a": 8.121, "c": 7.676}, "sites": [["Rb", "4c", 0, 0.5, 0], ["Tl", "2a", 0, 0, 0], ["V", "2b", 0, 0, 0.5], ["Se", "8i", 0.1582, 0.1582, 0.3187]], "relaxed_in": "r²SCAN+rVV10", "starting_structure": "a calculated one from the Open Quantum Materials Database"}, "values": {"refractive_index_at_long_wavelengths": 2.47, "electronic_permittivity": 6.1, "refractive_index_at_589_nm": 2.89, "refractive_index_at_589_nm_by_polarisation": {"across c": 2.56, "along c": 3.45}, "birefringence_at_long_wavelengths": 0.478, "birefringence_at_589_nm": 0.897, "abbe_number": null, "onset_of_direct_absorption_at_1_per_μm_eV": 2.36, "onset_above_band_gap_eV": 0.14, "onset_of_direct_absorption_at_10_per_μm_eV": 2.52, "direct_absorption_at_589_nm_per_μm": 0, "efficiency_of_an_ideal_solar_cell_0.5_μm_thick_by_direct_absorption_percent": 14.2}, "ground_state": {"method": "r²SCAN+rVV10", "program": "dft", "energy_above_hull_meV_per_atom": 26, "magnetic_order": "none"}, "notes_on_the_results": {"notes": ["Every transition is moved up by 0.69 eV, which makes the least direct gap 2.32 eV, as in HSE06. The band gap in HSE06 is 2.23 eV, and without phonons nothing is absorbed between the two.", "The transition across r²SCAN+rVV10's least direct gap, at the zone-boundary point k = (1, 0, 0), is weak: its Kane energy 2|p|²/m is 0.47 eV, as a mean over polarisations (0.00 across c and 1.4 along c). The first transition at that point whose mean Kane energy is 1 eV or more lies 0.88 eV higher.", "Some polarisation reaches 1 per μm at 2.33 eV, and at 2.43 eV all of them do, a spread of 0.10 eV. By axis, it is first reached at 2.43 eV across c and 2.33 eV along c.", "Up to 9 eV, the mean ε₂, smoothed by 0.1 eV, has 5 peaks, of which the lowest in energy and the most prominent are 6.7 at 3.0 eV, 8.5 at 3.8 eV, 9.4 at 4.9 eV and 6.4 at 6.1 eV.", "The mean index rises by 1.0340 from 656 to 486 nm, for an Abbe number of 1.8, which doesn't count, since the crystal absorbs at or near those wavelengths.", "Sunlight (AM1.5G) offers 10.2 mA/cm² above the band gap of 2.23 eV, of which a film 500 nm thick on a mirror, with no reflection at its front, absorbs 8.0 by direct transitions. With only the radiative loss of a perfect absorber with that gap, a film's efficiency would be 14.2%."]}, "run_times": {"this_property": ["HSE06 single point (8 atoms, 32 k-points): 21 s on 16 vCPUs (Intel Xeon).", "r²SCAN+rVV10 single point with independent-particle optics (8 atoms, 4×4×4 k-mesh, 104 bands, k·p interpolation between the k-points): 76 s on 4 vCPUs (Intel Xeon).", "r²SCAN+rVV10 single point with independent-particle optics (8 atoms, 4×4×4 k-mesh, 1 k-point for the optics, 21 empty bands): 42 s on 4 vCPUs (Intel Xeon).", "Together these used 13 vCPU-minutes."]}}